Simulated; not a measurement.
{"film": "amorphous Si₂N₂O", "gas": "N₂", "method": "Plane-wave PAW DFT in VASP 6.6.1, at Γ, in fixed periodic cells with one neutral molecule or atom of the gas. The learned potential PET-MAD-S 1.6, with D3, proposed the sites and paths, and chose the optimiser's steps. Any structure here was then relaxed on r²SCAN+rVV10's own forces, with a cutoff of 400 eV and VASP's standard PAW datasets for most non-metals. Those settings also gave the vibrations, and leave multiple bonds such as N₂'s about 1% too long. Energies are single points at those structures, with more accurate datasets and a cutoff of 600 eV, in r²SCAN+rVV10, rev-vdW-DF2, PBE0-D3(BJ) and r²SCAN. The last lacks long-range dispersion, and any of them may prefer another site or path than the first's. Spin is assumed to be absent. Energies have no zero-point or thermal term, unless they say so.", "cells": "The film is modelled by 6 periodic cells, with no surface, which were chosen from 32 for a low energy, a wide gap and few dangling bonds. First the learned potential PET-MAD-S 1.6 quenched 1 from the melt at a median of about 60 K/ps, with springs to keep hot anions from pairing; learned NEP potentials quenched 5 from the melt at a median of about 4 K/ps and a chosen density, with springs against gas molecules, and the learned PET-MAD-S 1.6 annealed those. r²SCAN, in an earlier build of our DFT code, then aged each by keeping whichever of over 100 local disturbances lowered it, and r²SCAN+rVV10 relaxed it to zero stress. This case tried 5 of them, with their atoms relaxed again in VASP.", "check_against_measurements": "This case has no verdict of its own. r²SCAN+rVV10's medians, with zero-point energy, were compared with measurements by marks that were set beforehand. For He, Ne, H₂, O₂, Ar and N₂ in plain, melt-quenched amorphous SiO₂ they're 0.07 eV from silica glass's heats of solution on average, and five bind too strongly. That passes the mark of 0.1 eV, but is 64% of their mean size, so it shows little more than that they're small. SiO₂ of ordinary density that was built by bond switching does the same.", "known_errors": "These are in r²SCAN+rVV10, with percentages of the values' mean size. A case's cells scatter by 0.12 eV (33%) on average, as a standard deviation, so a median of five is itself rough. In cells of 22 films, nearly all of light elements, eight k-points, relaxing at the final settings, or single points in a second code (our DFT code) each moved the value by at most 0.006 eV (under 2%) on average, as did eight copies of the cell with one molecule, in the learned potential. A harder search from another seed found a site more than 0.05 eV lower in 1 of 30 cells, by 0.38 eV (57% of that one).", "film_alone": {"atoms_in_a_cell": {"N": 44, "O": 22, "Si": 44}, "density_g_per_cm3": 2.83, "median_gap_at_Γ_eV": {"r²SCAN+rVV10": 3.74, "rev-vdW-DF2": 3.25, "PBE0-D3(BJ)": 5.47, "r²SCAN": 3.81}}, "definitions": "A cell's energy of solution is that of moving one molecule or atom from the vacuum to the lowest site found in that cell, and is negative where it binds. The gas has to stay whole, with no new covalent bond, though it may bind to a metal's ion, and H₂O, NH₃, HF and H₂ to any cation. The potential relaxed it from dozens of starts in each cell, and r²SCAN+rVV10 from the lowest few of those. A real film also has rare sites that cells so small lack, which could hold the first of a gas more tightly. The gas's vibrations are harmonic, with the film held. One whose force constant is negative or under 0.05 eV/Å² is listed as soft, and is raised to that wherever it's used. The film's strain energy is that of its atoms as they stand, with the gas taken away, minus the relaxed film's. Two of the film's atoms count as bonded up to 0.33 Å beyond their covalent radii's sum, but not a metal to a metal, Si or Ge, nor two cations that only share an edge. A bond is listed as broken or made only if their distance also changes by more than 0.5 Å.", "cells_with_a_value": 5, "doubts": ["Some of these results are doubtful; see the notes after them."], "free_gas_in_r²SCAN+rVV10": {"bonds_Å": [1.111], "wavenumbers_per_cm": [2500]}, "median_energy_of_solution_eV": {"r²SCAN+rVV10": 0.24, "rev-vdW-DF2": 0.34, "PBE0-D3(BJ)": 0.23, "r²SCAN": 0.59}, "methods_with_dispersion_agree": {"on_the_sign": true, "spread_eV": 0.11, "as_a_percent_of_r²SCAN+rVV10's": 46}, "r²SCAN+rVV10's_median_with_the_gas's_zero-point_energy_eV": 0.29, "by_cell": {"cell 1": {"energy_above_the_free_gas_eV": {"r²SCAN+rVV10": 0.18, "rev-vdW-DF2": 0.28, "PBE0-D3(BJ)": 0.19, "r²SCAN": 0.52}, "r²SCAN+rVV10": {"zero-point_energy_above_the_free_gas's_eV": 0.05, "gas's_wavenumbers_per_cm": [80, 120, 140, 200, 240, 2480], "gas's_bonds_Å": [1.113], "nearest_contacts_Å": "N···O 2.55, N···O 2.63, N···O 2.68, N···O 2.86, N···O 2.89, N···O 3.05", "gas's_Bader_charge": -0.03, "from_its_centre_to_the_untouched_film's_nearest_atom_Å": 2.62, "film's_largest_move_Å": "O 0.12", "film's_strain_energy_eV": 0.07, "film's_bonds_changed": "none", "gas's_atoms_from_its_centre_Å": "N 0.12 -0.23 0.49; N -0.12 0.23 -0.49", "film's_atoms_within_4_Å_of_that_centre": "O -2.01 1.78 0.49; O -0.10 -1.75 -2.11; O -1.59 -2.08 1.41; N 2.91 0.54 -0.92; Si 2.63 1.64 0.38; O 2.48 0.85 1.77; N 1.49 2.84 -0.14; O 0.03 1.97 2.61; Si -1.28 2.47 1.77; O -0.77 2.78 -1.61; Si 1.18 -2.67 -1.76; N 2.94 -1.66 0.79; N 1.10 -3.33 -0.20; Si -0.02 3.62 -0.43; N 0.87 -2.30 2.69; Si 1.82 -2.88 1.30; N -2.84 -2.13 -1.10; Si -1.59 -2.34 -2.43; Si 3.53 -1.11 -0.78; O 1.38 1.02 -3.38; N 2.63 -1.87 -2.03; N -3.84 -0.02 0.35; Si 3.26 -0.55 2.03; Si -0.84 -2.65 2.74; Si 2.79 1.18 -2.53"}}, "cell 2": {"energy_above_the_free_gas_eV": {"r²SCAN+rVV10": 0.58, "rev-vdW-DF2": 0.7, "PBE0-D3(BJ)": 0.58, "r²SCAN": 0.92}, "r²SCAN+rVV10": {"zero-point_energy_above_the_free_gas's_eV": 0.06, "gas's_wavenumbers_per_cm": [140, 170, 210, 230, 270, 2490], "gas's_bonds_Å": [1.111], "nearest_contacts_Å": "N···O 2.48, N···O 2.63, N···O 2.65, N···N 2.66, N···O 2.76, N···N 2.87", "gas's_Bader_charge": -0.07, "from_its_centre_to_the_untouched_film's_nearest_atom_Å": 2.48, "film's_largest_move_Å": "O 0.16", "film's_strain_energy_eV": 0.16, "film's_bonds_changed": "none", "gas's_atoms_from_its_centre_Å": "N -0.19 -0.43 0.29; N 0.19 0.43 -0.29", "film's_atoms_within_4_Å_of_that_centre": "O 1.66 -0.61 1.92; O -2.07 1.30 1.01; O 0.71 -0.51 -2.70; N -0.76 -2.51 -1.27; O -2.79 -1.28 0.69; Si -2.67 0.00 1.74; Si 0.46 -2.10 -2.44; Si 1.74 0.82 2.68; Si 0.36 -3.28 -0.18; N 2.48 1.98 -1.08; N -0.04 2.05 -2.66; N 0.23 3.35 -0.07; N 1.61 -2.65 -1.28; N 0.19 1.70 2.91; N 2.22 2.06 1.62; O -2.53 -0.67 -2.27; Si 1.11 2.88 -1.57; Si 0.78 2.98 1.65; N 0.77 -3.21 1.53; N -1.79 -0.29 3.18; Si 1.71 -2.14 2.47; Si -2.82 2.38 0.07; Si -2.28 -2.26 -1.88; N -2.78 1.91 -1.60; Si 0.57 0.77 -3.70"}}, "cell 3": {"energy_above_the_free_gas_eV": {"r²SCAN+rVV10": 0.24, "rev-vdW-DF2": 0.34, "PBE0-D3(BJ)": 0.23, "r²SCAN": 0.59}, "r²SCAN+rVV10": {"zero-point_energy_above_the_free_gas's_eV": 0.05, "gas's_wavenumbers_per_cm": [110, 120, 160, 180, 230, 2490], "gas's_bonds_Å": [1.112], "nearest_contacts_Å": "N···N 2.71, N···O 2.74, N···N 2.77, N···O 2.80, N···O 2.83, N···Si 2.87", "gas's_Bader_charge": -0.06, "from_its_centre_to_the_untouched_film's_nearest_atom_Å": 2.62, "film's_largest_move_Å": "N 0.11", "film's_strain_energy_eV": 0.06, "film's_bonds_changed": "none", "gas's_atoms_from_its_centre_Å": "N 0.07 -0.13 0.54; N -0.07 0.13 -0.54", "film's_atoms_within_4_Å_of_that_centre": "N -0.73 2.60 0.33; N -1.14 -2.62 0.61; O 1.71 -1.76 -1.60; O 2.70 -1.17 0.51; O -0.74 -2.00 -2.14; N 2.71 0.98 -1.26; Si 2.20 -0.34 -2.23; Si -1.74 -2.45 -0.95; Si -2.34 2.50 -0.39; Si -0.81 2.70 2.08; Si -1.19 -2.33 2.33; N -1.64 1.42 2.79; N -0.21 -1.25 3.30; N -3.06 1.28 -1.38; N 1.26 0.67 -3.30; Si 0.60 3.55 -0.29; Si 2.62 -2.46 -0.42; N 2.14 0.32 3.02; Si 3.17 -0.55 1.93; N -3.71 -0.09 0.87; N 0.85 3.17 -1.99; Si 2.07 2.04 -2.52; N -3.27 -1.72 -1.37; Si -3.87 -0.16 -0.75; Si -1.03 0.21 3.84; N 0.76 2.85 2.70"}}, "cell 4": {"energy_above_the_free_gas_eV": {"r²SCAN+rVV10": 0.75, "rev-vdW-DF2": 0.91, "PBE0-D3(BJ)": 0.74, "r²SCAN": 1.08}, "r²SCAN+rVV10": {"zero-point_energy_above_the_free_gas's_eV": 0.06, "gas's_wavenumbers_per_cm": [70, 180, 210, 290, 320, 2460], "gas's_bonds_Å": [1.114], "nearest_contacts_Å": "N···O 2.51, N···O 2.52, N···O 2.54, N···O 2.62, N···O 2.75, N···Si 2.80", "gas's_Bader_charge": -0.07, "from_its_centre_to_the_untouched_film's_nearest_atom_Å": 2.38, "film's_largest_move_Å": "O 0.19", "film's_strain_energy_eV": 0.22, "film's_bonds_changed": "none", "gas's_atoms_from_its_centre_Å": "N 0.39 -0.36 0.17; N -0.39 0.36 -0.17", "film's_atoms_within_4_Å_of_that_centre": "O 0.36 -1.35 -2.13; O -2.16 -1.26 0.90; O -0.49 2.16 1.61; O 2.02 0.92 1.62; Si 1.11 2.19 1.31; O -0.09 -3.05 0.43; N -0.03 1.19 -2.87; Si -1.22 -2.49 1.43; N 1.40 2.80 -0.32; Si 1.30 2.18 -1.89; Si 1.18 -0.23 -2.93; N -0.28 -1.83 2.68; N -2.57 -0.46 -1.97; N 2.38 0.84 -2.33; Si -1.79 0.86 -2.87; Si 0.25 -3.12 -2.07; N 1.85 -3.28 -1.12; Si 1.47 -3.63 0.53; Si -3.72 -0.86 1.03"}}, "cell 5": {"energy_above_the_free_gas_eV": {"r²SCAN+rVV10": -0.34, "rev-vdW-DF2": -0.29, "PBE0-D3(BJ)": -0.32, "r²SCAN": -0.04}, "r²SCAN+rVV10": {"zero-point_energy_above_the_free_gas's_eV": 0.03, "gas's_wavenumbers_per_cm": [60, 80, 90, 120, 140, 2490], "gas's_bonds_Å": [1.113], "nearest_contacts_Å": "N···O 3.08, N···O 3.08, N···O 3.19, N···N 3.21, N···O 3.25, N···N 3.27", "gas's_Bader_charge": -0.03, "from_its_centre_to_the_untouched_film's_nearest_atom_Å": 3.21, "film's_largest_move_Å": "O 0.02", "film's_strain_energy_eV": 0.0, "film's_bonds_changed": "none", "gas's_atoms_from_its_centre_Å": "N 0.27 -0.49 0.00; N -0.27 0.49 0.00", "film's_atoms_within_4_Å_of_that_centre": "O 1.50 0.35 2.83; O -0.97 1.25 2.90; O -2.94 -1.39 0.81; O 0.80 2.95 -1.51; N 1.21 -0.75 -3.14; N -3.12 -0.12 -1.49; N -1.02 1.48 -2.96; Si 0.04 0.10 3.47; N -0.40 -1.56 3.09; N -1.19 -1.30 -3.09; N 3.43 0.78 0.69; O -0.50 -3.53 0.95; Si -0.24 0.11 -3.69; Si 0.26 -2.92 2.28; O 1.83 -2.68 1.82; Si -3.81 -0.16 0.11; O -3.52 1.30 0.73; Si -2.66 -1.61 -2.24; Si 3.06 0.51 2.37; Si 0.27 -2.23 -3.27; Si -2.74 1.19 -2.64"}}}, "notes_on_the_results": {"doubts": ["The gas broke up or bonded to the film in 83 of the learned potential's 1080 relaxations to a site. Those runs are left out. Many starts force it into tight places, so that share isn't a likelihood. Such a reaction could hold it more tightly, or carry it through in another form."]}, "run_times": ["r²SCAN+rVV10 relaxation and vibrations of the free gas, in VASP (2 atoms): 443 s on 16 vCPUs (Intel Xeon).", "single points in r²SCAN+rVV10, then rev-vdW-DF2, then r²SCAN, then PBE0-D3(BJ), in VASP, 16 runs (2 to 112 atoms): 156 to 1,944 s each on 16 vCPUs (AMD EPYC, Intel Xeon).", "r²SCAN+rVV10 relaxation of the film alone, in VASP, 10 runs (110 atoms): 142 to 386 s each on 16 vCPUs (AMD EPYC, Intel Xeon).", "the search for sites and paths with the learned potential PET-MAD-S 1.6, 5 runs (112 atoms): 2,685 to 6,351 s each on 16 vCPUs (AMD EPYC).", "r²SCAN+rVV10 relaxation of the gas at a site, in VASP, 12 runs (112 atoms): 147 to 324 s each on 16 vCPUs (AMD EPYC, Intel Xeon).", "r²SCAN+rVV10 search for the saddle at a top, in VASP, 13 runs (112 atoms): 331 to 756 s each on 16 vCPUs (AMD EPYC, Intel Xeon).", "r²SCAN+rVV10 relaxations from both sides of the highest top, in VASP, 5 runs (112 atoms): 1,111 to 1,842 s each on 16 vCPUs (AMD EPYC, Intel Xeon).", "single points in r²SCAN+rVV10, in VASP, 10 runs (110 atoms): 161 to 398 s each on 16 vCPUs (AMD EPYC, Intel Xeon).", "r²SCAN+rVV10 vibrations of the gas in the held film, in VASP, 10 runs (112 atoms): 440 to 895 s each on 16 vCPUs (AMD EPYC, Intel Xeon)."]}